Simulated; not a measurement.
{"formula": "Mg3AgSn2", "space_group": "P4/mmm", "property": "optical response and colour of a metal", "method": {"name": "r²SCAN", "program": "dft", "known_error": "In our tests on 21 metals, its reflectance near 633 nm missed the measured one by 4 percentage points in the median, but by 19 to 28 in copper, TiN and AuAl₂, and in an earlier test by 38 in VN."}, "notes": ["The spectrum is that of independent particles, without local fields or spin–orbit coupling. The free electrons' damping isn't calculated, but taken as 0.1 eV. The transitions between bands are smeared by 0.1 eV, and their lifetimes, which would smooth peaks and dips, are left out.", "A reflectance is a flat surface's at normal incidence, and the colour is that of its mirror reflection in daylight. They and ε are means over polarisations. The film is free-standing and has that mean ε, and the sunlight is AM1.5G. The sphere is far smaller than the wavelength, and a value for a range is a mean over photon energy.", "The lowest plasmon is taken as the first energy at which ε₁ rises through zero with an ε₂ under 2, or under 5 if that zero is sharp. The strongest peak of energy loss can lie far higher. Over 8 eV ε₁ often grazes zero, so the plasmon can be many eV wide, and another zero could have counted. Its energy hasn't been tested against measurement."], "values": {"unscreened_plasma_energy_of_free_electrons_eV": 8.66, "least_unscreened_plasma_energy_over_polarisations_eV": 7.57, "polarisation_of_plasmon_and_onset": "across c", "lowest_plasmon_eV": 12.15, "interband_onset_eV": null, "reflectance_percent": {"450 nm": 78, "550 nm": 80, "633 nm": 81, "650 nm": 82}, "permittivity_at_633_nm": {"ε1": -23, "ε2": 15}, "interband_ε2": {"0.5 eV": 87, "0.75 eV": 38, "1 eV": 27, "1.25 eV": 26, "1.5 eV": 15, "2 eV": 14, "3 eV": 7.9, "5 eV": 1.8}, "plasmonic_quality_−ε1/ε2_at_633_nm": 1.5, "colour_CIELAB": {"L*": 92, "a*": 0, "b*": 2, "C*": 2}, "sunlight_absorbed_by_an_opaque_piece_percent": 16, "daylight_through_a_10_nm_film_percent": 22, "width_of_hyperbolic_range_eV": 0.0, "absorption_of_a_small_sphere_in_water_um2_per_um3": {"400 to 700 nm": 11, "700 to 1350 nm": 1.5}, "mean_interband_ε2_from_800_to_2500_nm": 34}, "structure": {"cell": {"a": 3.298, "c": 11.981}, "sites": [["Mg", "1a", 0, 0, 0], ["Mg", "2g", 0, 0, 0.3616], ["Ag", "1d", 0.5, 0.5, 0.5], ["Sn", "2h", 0.5, 0.5, 0.1804]], "relaxed_in": "r²SCAN", "starting_structure": "a calculated one from the Alexandria database"}, "ground_state": {"method": "r²SCAN", "program": "dft", "energy_above_hull_meV_per_atom": 108, "magnetic_order": "none"}, "notes_on_the_results": {"notes": ["The free electrons' plasma energy is 8.66 eV (9.1 across c and 7.6 along c). The plasmon is given for light polarised across c, where the crystal conducts best. With the transitions between bands, the lowest plasmon lies at 12.15 eV, where that polarisation's ε₁ rises through zero and ε₂, with the free electrons' part, is 0.44.", "For light polarised across c, the ε₂ of the transitions between bands is already over 1 at 0.3 eV, the lowest energy that is looked at, so no onset is given. A clear window, in which it stays under 1 just above the plasmon, is looked for only where the plasmon lies under 5 eV.", "The absorption of a small sphere of it in water has no strong, clear peak between 0.5 and 5 eV, but rises to 99 μm² per μm³ by 5 eV. The sphere's plasmon needs ε₁ near −3.5 and a small ε₂."]}, "run_times": {"this_property": ["r²SCAN single point with independent-particle optics (6 atoms, 484 k-points, 242-point k-mesh for the optics, 78 bands, k·p interpolation between the k-points): 66 s on 4 vCPUs (AMD EPYC)."]}}